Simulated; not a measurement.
{"formula": "Cu3Au2Ga2", "space_group": "C2/m", "property": "relaxed structure and formation energy", "method": {"name": "r²SCAN", "program": "dft", "known_error": "On alloys and other crystals with few anions or none in our tests, it missed measured formation enthalpies by 0.05 eV per atom and volumes by 1.5% on average. Its competing phases and elements may have used any of our builds. Put on one zero, their energies agreed within 0.13 meV per atom in nine of ten, but about one magnetic run in fifty ended in another state."}, "notes": ["The values with spin–orbit coupling rest on a further run, with no atom moved. All the others leave it out.", "The hull is built from a list of measured and predicted phases of these elements, in the same method. Most of those were relaxed by a learned potential and then loosely by DFT, which in a few left the potential's cell as it was.", "In our tests the cohesive energies of 22 transition metals missed by 0.4 eV per atom on average, and a compound carries its elements' errors in proportion.", "The states at the Fermi level are averaged over about 0.1 eV.", "A label such as Cu1 counts that element's sites, in the structure's order.", "The formation energy is relative to fcc Cu, fcc Au and α-Ga.", "Our list of phases has no other structure of this formula, so none was compared."], "caution": "Some of these results are doubtful; see the notes after them.", "structure": {"cell": {"a": 8.821, "b": 3.528, "c": 6.459, "beta": 95.79}, "sites": [["Cu", "2a", 0, 0, 0], ["Cu", "4i", 0.2907, 0, 0.8854], ["Au", "4i", 0.1359, 0, 0.3976], ["Ga", "4i", 0.4152, 0, 0.2618]], "relaxed_in": "r²SCAN", "before_relaxation": {"source": "a calculated one from the Alexandria database", "space_group": "C2/m", "cell": {"a": 10.675, "b": 3.03, "c": 6.639, "beta": 104.12}, "sites": [["Cu", "2a", 0, 0, 0], ["Cu", "4i", 0.2926, 0, 0.8733], ["Au", "4i", 0.1276, 0, 0.4144], ["Ga", "4i", 0.4086, 0, 0.2553]]}}, "values": {"formation_energy_eV_per_atom": -0.087, "energy_above_hull_meV_per_atom": 49, "cohesive_energy_eV_per_atom": 3.54, "band_gap_eV": 0.0, "states_at_fermi_level_per_eV_per_atom": 0.26, "unenhanced_sommerfeld_coefficient_mJ_per_K2_per_mol_of_atoms": 0.61, "density_g_per_cm3": 12.03, "volume_Å3_per_atom": 14.28, "magnetic_order": "none", "formation_energy_with_spin_orbit_eV_per_atom": -0.096, "band_gap_with_spin_orbit_eV": 0.0, "states_at_fermi_level_with_spin_orbit_per_eV_per_atom": 0.26, "dimensions_of_bonding": 3, "is_polar": false, "nearest_neighbours_Å": {"Cu–Cu": 2.46, "Cu–Ga": 2.56, "Cu–Au": 2.67}, "neighbours": {"Cu1": "4 Ga at 2.60 Å, 6 Cu (4 at 2.61 and 2 at 2.74 Å) and 2 Au at 2.72 Å [cuboctahedron]", "Cu2": "5 Cu (2 at 2.46, 2 at 2.61 and 1 at 2.74 Å), 4 Ga (1 at 2.56, 2 at 2.64 and 1 at 2.85 Å) and 2 Au at 2.67 Å", "Au": "3 Cu (2 at 2.67 and 1 at 2.72 Å), 5 Ga (1 at 2.70, 2 at 2.71 and 2 at 2.89 Å) and 3 Au (1 at 2.85 and 2 at 2.89 Å)", "Ga": "6 Cu at 2.56 to 2.85 Å, 5 Au (1 at 2.70, 2 at 2.71 and 2 at 2.89 Å) and 1 Ga at 3.28 Å"}, "lowest_mixture_of_other_formulas": [{"formula": "AuGa", "space_group": "Pnma", "share_of_atoms": 0.429, "formation_energy_eV_per_atom": -0.219, "structure_is_from": "the Materials Project"}, {"formula": "Cu3Au", "space_group": "Pm-3m", "share_of_atoms": 0.286, "formation_energy_eV_per_atom": -0.041, "structure_is_from": "the Materials Project"}, {"formula": "Cu3Ga", "space_group": "P6_3/mmc", "share_of_atoms": 0.286, "formation_energy_eV_per_atom": -0.105, "structure_is_from": "the Materials Project"}], "energy_above_that_mixture_meV_per_atom": 49}, "notes_on_the_results": {"notes": ["DFT reaches this structure both by itself and after a learned potential has taken the relaxation's first steps. No distortion of lower symmetry was looked for, except any that an order of spins or orbitals brings, so the crystal may be unstable against one.", "The crystal's relaxation moved far from the starting structure.", "No lower state came from starting with parallel spins."]}, "run_times": {"relaxation_and_ground_state": ["The learned potential PET-MAD, first guess at the structure, which DFT may not use (7 atoms): 13 s on 4 vCPUs (AMD EPYC).", "r²SCAN single point, 8 runs (7 atoms): from 11 s (98 k-points, spin-polarised) to 23 s (400 k-points, spin-polarised, light settings) on 4 vCPUs (AMD EPYC), summing to 2.2 min.", "r²SCAN single point, 2 runs (7 atoms): 11 s (960 k-points) and 12 s (972 k-points) on 16 vCPUs (AMD EPYC).", "r²SCAN relaxation, 4 runs (7 atoms): from 17 s (400 k-points, 9 steps) to 48 s (972 k-points, 14 steps) on 16 vCPUs (AMD EPYC), summing to 1.8 min.", "r²SCAN relaxation (7 atoms, 144 k-points, 5 steps): 13 s on 4 vCPUs (AMD EPYC).", "r²SCAN single point with band energies (7 atoms, 450 k-points, bands at 598 k-points): 12 s on 16 vCPUs (AMD EPYC).", "r²SCAN single point with density of states (7 atoms, 225 k-points, 1,800-point k-mesh for the density of states): 12 s on 16 vCPUs (AMD EPYC).", "r²SCAN+SOC single point with density of states (7 atoms, 225 k-points, 1,800-point k-mesh for the density of states): 46 s on 16 vCPUs (AMD EPYC).", "Together these used 64 vCPU-minutes."]}}